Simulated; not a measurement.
{"formula": "AgCd2AlS4", "space_group": "I-42m", "property": "point defect", "of": {"defect": "Cd on Ag's site"}, "method": {"name": "r²SCAN supercell at one k-point, searched from several starting structures in PBEsol, corrected for its size, and set against HSE06's band edges", "program": "VASP 6.6.1, with our DFT code for the band edges and the permittivity, and pydefect 0.10.1 for the correction"}, "notes": ["Charges from +1 to −1 were calculated, in a supercell of 48 atoms whose images lie 10.7 Å apart. There, at one mean-value k-point, away from Γ, VASP relaxed eleven defect structures with PBEsol, and then, with r²SCAN, the best at each charge that the defect held. A relaxation stops, often at its first step in the second functional, once it is predicted to gain under 4 meV more in the first or 8 meV in the second, and that gain is counted. One that runs out of steps may have up to 50 meV left. The size correction (after Kumagai and Oba) uses a static permittivity of 8.3 to 8.6 by axis.", "The remaining notes are on the crystal's structure and ground state.", "r²SCAN puts Cu's and Ag's filled d levels too high, so such a compound's gap is typically 0.6 to 1.1 eV too narrow, and can close."], "caution": "Some of these results are doubtful; see the notes after them.", "structure": {"cell": {"a": 5.818, "c": 10.997}, "sites": [["Ag", "2a", 0, 0, 0], ["Cd", "4d", 0, 0.5, 0.25], ["Al", "2b", 0, 0, 0.5], ["S", "8i", 0.2271, 0.2271, 0.3843]], "relaxed_in": "r²SCAN", "starting_structure": "a calculated one, made by putting other elements into a structure from the Materials Project or the Crystallography Open Database and relaxing it with the learned potential PET-OMat"}, "values": {"host_band_gap_eV": 2.47, "stable_charges": [1, 0], "transition_levels": [{"charges": "+1/0", "above_valence_band_eV": 2.43, "below_conduction_band_eV": 0.04, "kind": "shallow donor"}], "formation_energy_with_fermi_level_at_valence_band_top_eV": {"+1": -1.31, "0": 1.12}, "formation_energy_with_fermi_level_in_mid_gap_eV": -0.07, "growth_for_these_energies": {"favours_the_defect": "most", "chemical_potentials_from_elements_at_0_K_eV": {"Cd": -0.83, "Ag": 0.0}, "in_equilibrium_with": ["elemental Ag", "solid AgAlS₂ from the Materials Project", "solid CdAl₂S₄ from the Materials Project"]}, "opposite_growth": {"chemical_potentials_from_elements_at_0_K_eV": {"Cd": -1.58, "Ag": -0.17}, "in_equilibrium_with": ["solid CdS from the Materials Project", "solid AgS₂ (structure by analogy)", "solid Ag₂S from the Materials Project"], "adds_to_formation_energy_eV": 0.59}}, "ground_state": {"method": "r²SCAN", "program": "our DFT code", "energy_above_hull_meV_per_atom": 0, "magnetic_order": "none"}, "notes_on_the_results": {"notes": ["Aligned by the mean electrostatic potential, HSE06's valence-band top lies 0.52 eV below r²SCAN's, and its conduction-band bottom 0.17 eV above r²SCAN's, whose gap is 1.79 eV with the supercell's settings. Unless it is said below, a deep level stays put while those edges move, so its depth changes by that edge's shift.", "The level (+1/0) is shallow: no deeper state of its electron was found by a search that began in PBEsol, and a hydrogen-like model with a calculated band mass of 0.21 free-electron masses binds it by roughly 0.04 eV.", "At a charge of +1, it has 4 S at 2.56 Å, where Ag had 4 S at 2.58 Å.", "At a charge of −1 the extra electrons spread widely from each of the search's usual starting structures that settled in PBEsol, whose conduction band lies too low. So four distorted starting structures were relaxed again at a k-point where that band lies 0.79 eV higher. The lowest structure that kept those electrons localised was relaxed in r²SCAN at the usual k-point, and kept them there too.", "With the Fermi level at the valence-band top, the formation energy is 4.54 eV at a charge of −1. By these runs that charge is never stable, and in a larger cell the defect may not keep it.", "With the Fermi level less than 1.31 eV above the valence-band top its energy is below zero, so it would form until it had pushed the Fermi level back.", "Only the nearest neighbours are listed, so longer bonds may be left out. HSE06 often makes so wide a gap too narrow, by a few tenths of an eV or, in the widest, by over 2 eV, so levels may lie further from one edge or both than is given, and one just inside the true gap may be missed. The edges' error also passes into the formation energies of charged states, and of those with a shallow or localised carrier."], "on_the_method": {"known_error": "This sort of defect wasn't checked systematically, but donors' levels deeper than 0.1 eV were 0.4 eV from measured ones on average, and anion vacancies' 0.6 eV; formation energies were 0.5 eV off for Schottky and Frenkel pairs, nearly all in halides, and a like calculation of neutral oxygen vacancies was 0.8 eV off."}}, "run_times": {"this_property": ["Our DFT code, r²SCAN single point (8 atoms, 75 k-points): 7 s on 4 vCPUs (AMD EPYC).", "Our DFT code, HSE06 single point with band energies (8 atoms, 75 k-points, bands at 2 k-points): 58 s on 16 vCPUs (AMD EPYC).", "Our DFT code, r²SCAN single point with band energies (8 atoms, 5×5×5 k-mesh, bands at 4 k-points): 8 s on 4 vCPUs (AMD EPYC).", "Our DFT code, r²SCAN DFPT Γ-point phonons, permittivity and Born charges with their ground state (8 atoms, 75 k-points, further k-points of its own for the field's response): 75 s on 4 vCPUs (Intel Xeon 6975P-C).", "pydefect, finite-size charge corrections, 11 runs: 2 to 3 s each on 4 vCPUs (AMD EPYC), summing to 23 s.", "Its runs, timed or not, include those on the perfect crystal, and any on an element, but not those behind its hull of competing phases."]}}